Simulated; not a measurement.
{"step": "Ir(MeCp)(cod)* → Ir(cod)* + (MeCp)*", "covered_by": "NH*, 9 in the cell, or 5.6 a nm²", "abbreviations": {"MeCp": "methylcyclopentadienyl, C6H7", "cod": "1,5-cyclooctadiene, C8H12"}, "face": "Ir(111)", "about": "Part of a network of reactions for the thermal atomic layer deposition of Ir on itself. The slab was cut from the crystal at rev-vdW-DF2's lattice (a = 3.859 Å), and is 11.1 Å thick, with its lowest 67% of atoms held. In rev-vdW-DF2's tests of this slab with Cl, CO and an adatom, a finer k-mesh than the energies' moved an energy of adsorption by up to 0.02 eV (1.0%), a wider cell (where the site was the same) by 0.05 eV (2.3%), and more held layers by 0.06 eV (2.9%), where the percentages are of those energies' mean size.", "method": "Plane-wave PAW DFT in our DFT code. rev-vdW-DF2 made the structures and vibrations, from starts that learned potentials proposed, and r²SCAN+rVV10, optB88-vdW and RPBE are single points on those structures. optB88-vdW is close kin to rev-vdW-DF2, so their agreement shows little. RPBE has no dispersion, so it binds large fragments too weakly, to the slab and to each other. A star marks what is adsorbed. Energies are electronic, with no zero-point energy unless they say so. PET-MAD ran with D3 dispersion. The slab is Ir150, with its lowest 100 atoms held, in a cell of 1.61 nm² by 32.5 Å, with a dipole correction. Its k-mesh is 2×2 shifted for structures and 3×3 shifted for energies, which are extrapolated from a Gaussian smearing of 0.2 eV. Each energy had a search for lower electronic states. rev-vdW-DF2's also tested for a magnet, and the other methods have spin only where it found one. In a bond or a structure the slab's atoms are marked (s) and the layer's (l), and z is from the slab's highest atom under the layer alone. Atoms count as bonded within 1.22 times the sum of their covalent radii plus 0.1 Å, and hollows of different stacking aren't told apart. Wavenumbers are with the slab held still, so by the reduced mass the stretch of a bond to one of its atoms is too low, by up to about half where that atom is much the lighter. The layer is held still too, so the stretch of a heavy atom's bond to one of its light atoms can be several times too low. The layer's copies are spectators, and whatever the equation names is added to them. Every structure has that same count, which stay whole on the slab but are arranged anew, and its energy is taken against the layer alone, as its own search arranged it, which needn't be the lowest way. What is added can squeeze the spectators into the rest of a small cell, which can cost more than on a wide face at this coverage. Only a metal atom that is added, bare or in a complex, may bond to spectators, and not if one of its ligands is their like. Any other bond to one counts as another species, and so as another step. Whether such a layer would form, or last at a process's temperature, isn't tested here. Each reactant and product is at its lowest found, in a cell of its own with the whole layer. But Ir(MeCp)(cod)* was sought by landing the free molecule, so a lower form may lie behind a barrier. A path may pass through such a form, and the values still count from the given one.", "the_layer_alone_in_rev-vdW-DF2": {"copies_by_their_bonds": {"N to 3 Ir": 9}}, "search": "The learned potential PET-MAD began 32 scans, tried tops in 96 further arrangements of the spectators, and refined the lowest. DFT tried 3 of its lowest paths, and a lower one may exist. Moves between sites, of the spectators too, are taken to be faster than the step.", "known_errors": ["Against 15 barriers of small molecules on Ru, Rh, Ir and NiAl, derived from measurements (three are those of functionals that match molecular beams, one of them RPBE), the mean absolute error was 0.41 eV (46% of the mean size) in rev-vdW-DF2, 0.50 (55%) in r²SCAN+rVV10, 0.35 (39%) in optB88-vdW and 0.16 (18%) in RPBE. On average rev-vdW-DF2 put the 7 from the gas 0.56 eV (77%) too low, the 5 splittings on the surface 0.29 eV (31%) too low and the 3 recombinations 0.28 eV (22%) too high. In rev-vdW-DF2, 29 differences between them of over 0.2 eV (0.87 on average) were 58% off, and 86% had the right sign. So rev-vdW-DF2 missed our pass mark (0.2 eV and 25%, with differences under 50% off and 85% right in sign). RPBE met it. Trends between faces are barely tested. No measured case had a halogen, a precursor or a large ligand, or was on Mo or a silicide.", "In all 26 whole reactions that were checked against tabulated enthalpies (of metal halides, carbonyls and RuO₄), all four methods put the way from the gaseous precursor to the film too far uphill, by a mean 1.6 to 1.9 eV a molecule (47% to 57% of the mean size). Their spread doesn't show this error, and how it's shared among the steps is unknown.", "That check is of clean faces. Among spectators only two values were checked, water's binding among O on Ru and CO's barrier to burning among O on Rh (with 0.44 of a layer, against the measured 0.5), and the mean absolute error was 0.18 eV (20% of the mean size) in rev-vdW-DF2, 0.33 (37%) in r²SCAN+rVV10, 0.18 (21%) in optB88-vdW and 0.27 (30%) in RPBE. These are too few for a pass.", "A lower arrangement may exist. A fragment that is no step's reactant has seldom had such a start.", "Of 161 random states and tops on covered faces, a search twice as long from another seed found one lower by over 0.1 eV for 29 (18%), by 1.12 eV at most, and only a higher one for 25. It found one for 1 of the 2 that had none.", "In 14 random cases with no spin in the narrower cells, VASP's r²SCAN+rVV10 gave the saddles' heights over their two ends within 0.008 eV of this program's on average (1.0% of their mean size), and 0.04 eV at worst."], "outcome": "The top is a saddle that was converged on DFT's forces, with a negative curvature along its mode. DFT relaxations from its two sides gave the structures before and after it. Those could stop at 0.05 eV/Å, so either may be a shelf and no true minimum. It's the highest point of a path of several stages, not all of which DFT followed. The reactants are still whole on both sides of this saddle, so it only changes how they're bound. A further search went on from there towards the products, and its top lies 0.96 eV lower in rev-vdW-DF2.", "top_above_the_reactants_eV": {"covered": {"rev-vdW-DF2": 1.95, "r²SCAN+rVV10": 1.91, "optB88-vdW": 1.88, "RPBE": 2.69, "range": "0.81 eV, 38% of their mean size (0.07 eV without RPBE)"}, "clean": {"r²SCAN+rVV10": 0.91, "optB88-vdW": 0.83, "RPBE": 1.23}}, "top_above_the_free_molecule_eV": {"covered": {"rev-vdW-DF2": 0.87, "r²SCAN+rVV10": 0.57, "optB88-vdW": 0.58, "RPBE": 3.04, "range": "2.47 eV, 195% of their mean size (0.30 eV without RPBE)", "signs": "agree"}, "clean": {"r²SCAN+rVV10": -0.73, "optB88-vdW": -0.53, "RPBE": 1.68}}, "rise_of_the_top_from_the_clean_face_eV": {"r²SCAN+rVV10": 1.3, "optB88-vdW": 1.11, "RPBE": 1.36, "signs": "agree"}, "rates": {"about": "By transition-state theory, at kT/h over the highest in free energy of the top and the two sides, with no tunnelling, diffusion or count of equivalent paths. Where two fragments meet, a constant is per site, and is to be multiplied by both coverages. The adsorbate's atoms vibrate harmonically on a rigid slab, with imaginary modes and those under 50 cm⁻¹ raised to that, which understates the entropy of what is loosely bound. They leave out the layer's own vibrations and the entropy of its arrangements. The products apart have no energy here, so no rise to them is counted.", "°C": [200, 300, 400], "forward": {"rev-vdW-DF2_zero_point_change_to_the_top_eV": -0.05, "rev-vdW-DF2_prefactor_over_the_top_at_300_°C_per_s": "1.2e+12", "log10_rate_constant_per_s": {"rev-vdW-DF2": [-8.2, -4.7, -2.2], "r²SCAN+rVV10": [-7.7, -4.3, -1.8], "optB88-vdW": [-7.5, -4.0, -1.6], "RPBE": [-16.1, -11.2, -7.7], "range": [8.6, 7.2, 6.1], "range_without_RPBE": [0.7, 0.7, 0.6]}}, "from_the_gas": {"about": "Of an ideal gas that is trapped at every collision, and then either leaves or takes this step, on 15 sites a nm². It assumes a free way to where the path begins, which may be a ready hole in the layer, so the real chance may be orders of magnitude lower.", "collisions_per_site_and_s_at_10_Pa": [4100.0, 3800.0, 3500.0], "log10_chance_per_collision_if_the_way_in_is_free": {"rev-vdW-DF2": [-15.6, -13.8, -12.5], "r²SCAN+rVV10": [-12.4, -11.2, -10.3], "optB88-vdW": [-12.4, -11.2, -10.4], "RPBE": [-38.7, -32.9, -28.8], "range": [26.3, 21.7, 18.5], "range_without_RPBE": [3.2, 2.6, 2.2]}}}, "in_rev-vdW-DF2": {"apart": {"Ir(MeCp)(cod)*": "no bond to the slab"}, "along_the_path": {"before": {"eV_against_the_top_on_the_structures_mesh": -1.79, "parting_Ir1–C13_Å": 2.25, "bonded": "no bond to the slab"}, "top": {"eV_against_the_top_on_the_structures_mesh": 0.0, "parting_Ir1–C13_Å": 2.19, "bonded": "no bond to the slab"}, "after": {"eV_against_the_top_on_the_structures_mesh": -1.0, "parting_Ir1–C13_Å": 2.31, "bonded": "Ir to 2 Ir; C to 1 Ir (×2)"}}, "at_the_top": {"bonds_to_the_slab_Å": "none, and the nearest contact is 2.52 Å", "own_bonds_Å": {"C2–C6": 1.5, "C6–C7": 1.42, "C7–C9": 1.4, "Ir1–C11": 2.2, "C9–C11": 1.46, "Ir1–C13": 2.19, "C6–C13": 1.42, "C11–C13": 1.46, "Ir1–C15": 2.1, "Ir1–C17": 2.09, "C15–C17": 1.44, "C17–C19": 1.53, "C19–C22": 1.54, "Ir1–C25": 2.12, "C22–C25": 1.52, "Ir1–C27": 2.18, "C25–C27": 1.43, "C27–C29": 1.52, "C15–C32": 1.51, "C29–C32": 1.54}, "bader_charge_e": 0.01, "bader_charges_e": {"Ir1": 0.49, "C2": 0.02, "C6": -0.05, "C7": -0.05, "C9": -0.09, "C11": -0.15, "C13": -0.1, "C15": -0.06, "C17": -0.06, "C19": 0.05, "C22": 0.06, "C25": -0.08, "C27": -0.12, "C29": 0.04, "C32": 0.03}, "work_function_eV": {"the_layer_alone": 3.59, "with_it": 3.37}, "wavenumbers_cm-1": "51i 29 37 62 69 80 84 106 119 156 175 191 196 200 260 274 298 330 345 350 380 405 479 488 513 581 588 600 621 674 681 683 772 795 799 810 814 823 827 838 850 875 906 924 948 953 966 985 989 992 1005 1010 1022 1048 1062 1078 1147 1155 1164 1194 1208 1219 1220 1226 1278 1287 1291 1309 1324 1327 1343 1344 1354 1385 1395 1418 1426 1430 1432 1437 1443 1464 1469 2858 2899 2903 2930 2934 2937 2944 2949 2951 2952 2960 2968 2983 2995 3002 3035 3058 3074 3116", "to_the_nearest_spectators_Å": ["H26–H(l) 1.83", "H34–H(l) 1.89", "H16–H(l) 1.98"], "structure_Å": "Ir1 0.00 0.00 3.32; C2 -3.24 2.06 4.17; H3 -3.79 1.47 3.41; H4 -3.78 3.01 4.29; H5 -3.32 1.51 5.12; C6 -1.81 2.28 3.79; C7 -1.33 3.14 2.76; H8 -1.95 3.77 2.13; C9 0.06 3.05 2.68; H10 0.72 3.71 2.12; C11 0.51 2.10 3.70; H12 1.50 2.21 4.15; C13 -0.68 1.74 4.46; H14 -0.72 1.44 5.51; C15 1.82 -0.79 4.00; H16 2.68 -0.13 3.79; C17 1.00 -0.39 5.12; H18 1.29 0.55 5.61; C19 0.30 -1.38 6.05; H20 0.27 -0.96 7.07; H21 0.88 -2.30 6.12; C22 -1.14 -1.66 5.57; H23 -1.83 -0.96 6.05; H24 -1.46 -2.67 5.88; C25 -1.28 -1.51 4.07; H26 -2.32 -1.32 3.76; C27 -0.42 -2.13 3.12; H28 -0.86 -2.37 2.14; C29 0.74 -3.02 3.53; H30 0.52 -3.51 4.50; H31 0.81 -3.83 2.79; C32 2.05 -2.22 3.61; H33 2.79 -2.70 4.29; H34 2.52 -2.17 2.61; H(l) -2.90 -0.72 2.14; H(l) 2.65 -3.99 2.09; H(l) 2.57 0.97 2.14"}}, "notes": ["Ir(MeCp)(cod)* is bound differently on the clean face (C to 1 Ir), so the two faces' values are of unlike states.", "On the clean face, the saddle's mode hardly changes the reacting Ir–C distance, so it's mainly another motion, such as a turn, a slide or an approach to the slab.", "In RPBE the reactant lies above the free molecule at this structure, so barriers and rates from that state mean little there."], "run_times": ["a search for a fragment's layers with the learned potential PET-MAD (200 atoms): 5,851 s on 16 vCPUs (AMD EPYC).", "anneals by molecular dynamics, and relaxations with a learned potential, and not DFT (168 atoms): 184 s on one shared H100.", "relaxations with a learned potential, and not DFT (168 atoms): 2 s on one shared H100.", "rev-vdW-DF2 relaxation of a slab in our DFT code, 5 runs (168 atoms): 226 to 389 s each on 16 vCPUs (AMD EPYC, Intel Xeon).", "a run of our DFT code that needed more memory, 2 runs (168 atoms): 299 to 315 s each on 16 vCPUs (AMD EPYC).", "rev-vdW-DF2 single point on a slab in our DFT code, with a search for lower electronic states, 3 runs (168 to 202 atoms): 1,034 to 2,446 s each on 32 vCPUs (AMD EPYC, Intel Xeon).", "a search for a fragment's poses with the learned potential PET-MAD (184 atoms): 1,918 s on 16 vCPUs (AMD EPYC).", "a search for a step's saddles with the learned potential PET-MAD, 3 runs (184 to 202 atoms): 6,081 to 7,763 s each on 16 vCPUs (AMD EPYC, Intel Xeon).", "a search for a fragment's poses among spectators with the learned potential PET-MAD (202 atoms): 814 s on 16 vCPUs (AMD EPYC).", "rev-vdW-DF2 search for a saddle and its ends in our DFT code, with the learned potential PET-MAD choosing the steps, 2 runs (202 atoms): 1,845 to 7,550 s each on 16 vCPUs (AMD EPYC, Intel Xeon).", "r²SCAN+rVV10 single point on a slab in our DFT code, with a search for lower electronic states (168 atoms): 865 s on 16 vCPUs (AMD EPYC).", "optB88-vdW single point on a slab in our DFT code, with a search for lower electronic states (168 atoms): 313 s on 16 vCPUs (AMD EPYC).", "RPBE single point on a slab in our DFT code, with a search for lower electronic states (168 atoms): 285 s on 16 vCPUs (AMD EPYC).", "rev-vdW-DF2 single point on a slab in our DFT code, with a search for lower electronic states (168 atoms): 105 s on 16 vCPUs (AMD EPYC).", "r²SCAN+rVV10 single point on a slab in our DFT code, with a search for lower electronic states (202 atoms): 638 s on 32 vCPUs (AMD EPYC).", "optB88-vdW single point on a slab in our DFT code, with a search for lower electronic states (202 atoms): 174 s on 32 vCPUs (Intel Xeon).", "RPBE single point on a slab in our DFT code, with a search for lower electronic states (202 atoms): 409 s on 32 vCPUs (Intel Xeon).", "rev-vdW-DF2 force constants of an adsorbate by finite differences in our DFT code, 6 runs (202 atoms): 1,728 to 3,098 s each on 16 vCPUs (AMD EPYC, Intel Xeon)."]}